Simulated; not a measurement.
{"formula": "Pt7ZnSi2", "space_group": "I4/mmm", "property": "relaxed structure and formation energy", "method": {"name": "r²SCAN", "program": "our DFT code", "known_error": "On alloys and other crystals with few anions or none in our tests, it missed measured formation enthalpies by 0.05 eV per atom and volumes by 1.5% on average. Its competing phases and elements may have used any of our builds. Put on one zero, their energies agreed within 0.13 meV per atom in nine of ten, but about one magnetic run in fifty ended in another state."}, "notes": ["A learned potential took the relaxation's first steps, and DFT finished it. No distortion of lower symmetry was looked for, except any that an order of spins or orbitals brings, so the crystal may be unstable against one.", "The values with spin–orbit coupling rest on a further run, with no atom moved. All the others leave it out. In our tests on six compounds, our DFT code and VASP differed by 0.01 eV per atom on average in the coupling's effect on the formation energy.", "The hull is built from a list of measured and predicted phases of these elements, in the same method. Most of those were relaxed by a learned potential and then loosely by DFT, which in a few left the potential's cell as it was.", "In our tests the cohesive energies of 22 transition metals missed by 0.4 eV per atom on average, and a compound carries its elements' errors in proportion.", "The states at the Fermi level are averaged over about 0.1 eV.", "A label such as Pt1 counts that element's sites, in the structure's order.", "The formation energy is relative to fcc Pt, hcp Zn and diamond Si.", "Our list of phases has no other structure of this formula, so none was compared."], "structure": {"cell": {"a": 3.959, "c": 19.408}, "sites": [["Pt", "2a", 0, 0, 0], ["Pt", "4d", 0, 0.5, 0.25], ["Pt", "8g", 0, 0.5, 0.1021], ["Zn", "2b", 0, 0, 0.5], ["Si", "4e", 0, 0, 0.1737]], "relaxed_in": "r²SCAN", "before_relaxation": {"source": "a guess, made by putting other elements into another crystal's structure, and relaxing or resizing it with learned potentials", "space_group": "I4/mmm", "cell": {"a": 3.952, "c": 19.478}, "sites": [["Pt", "2a", 0, 0, 0], ["Pt", "4d", 0, 0.5, 0.25], ["Pt", "8g", 0, 0.5, 0.1018], ["Zn", "2b", 0, 0, 0.5], ["Si", "4e", 0, 0, 0.1735]]}}, "values": {"formation_energy_eV_per_atom": -0.619, "energy_above_hull_meV_per_atom": 0, "cohesive_energy_eV_per_atom": 5.68, "band_gap_eV": 0.0, "states_at_fermi_level_per_eV_per_atom": 0.4, "unenhanced_sommerfeld_coefficient_mJ_per_K2_per_mol_of_atoms": 0.94, "density_g_per_cm3": 16.23, "volume_Å3_per_atom": 15.21, "magnetic_order": "none", "formation_energy_with_spin_orbit_eV_per_atom": -0.583, "band_gap_with_spin_orbit_eV": 0.0, "states_at_fermi_level_with_spin_orbit_per_eV_per_atom": 0.42, "dimensions_of_bonding": 3, "is_polar": false, "nearest_neighbours_Å": {"Pt–Si": 2.42, "Pt–Zn": 2.8}, "neighbours": {"Pt1": "4 Zn at 2.80 Å and 8 Pt at 2.80 Å [cuboctahedron]", "Pt2": "4 Si at 2.47 Å and 6 Pt (4 at 2.80 and 2 at 2.87 Å)", "Pt3": "2 Si at 2.42 Å (110° apart), 7 Pt (6 at 2.80 and 1 at 2.87 Å) and 2 Zn at 2.80 Å", "Zn": "12 Pt at 2.80 Å [cuboctahedron]", "Si": "8 Pt (4 at 2.42 and 4 at 2.47 Å) [cube]"}, "shortest_distances_of_other_pairs_Å": {"Zn–Zn": 3.96, "Si–Si": 3.96}, "lowest_mixture_of_other_formulas": [{"formula": "Pt5Si2", "space_group": "I4/m", "share_of_atoms": 0.7, "formation_energy_eV_per_atom": -0.69, "structure_is_from": "our own calculations"}, {"formula": "Pt3Zn", "space_group": "Pm-3m", "share_of_atoms": 0.2, "formation_energy_eV_per_atom": -0.364, "structure_is_from": "the Materials Project"}, {"formula": "PtZn", "space_group": "P4/mmm", "share_of_atoms": 0.1, "formation_energy_eV_per_atom": -0.632, "structure_is_from": "the Materials Project"}], "energy_above_that_mixture_meV_per_atom": 0}, "notes_on_the_results": {"notes": ["The relaxed crystal is itself among the listed phases, one built by analogy with a form of MgPt₇Si₂.", "No lower state came from starting with parallel or opposed spins."]}, "run_times": {"relaxation_and_ground_state": ["The learned potential PET-MAD, first guess at the structure, which DFT may not use (10 atoms): 9 s on 4 vCPUs (Intel Xeon).", "Our DFT code, r²SCAN single point, 8 runs: from 7 s (10 atoms, 200 k-points, light settings) to 30 s (20 atoms, 100 k-points, spin-polarised, light settings) on 4 vCPUs (AMD EPYC), summing to 1.8 min.", "Our DFT code, r²SCAN single point, 2 runs (20 atoms, 100 k-points, spin-polarised, light settings): 13 to 14 s each on 16 vCPUs (AMD EPYC).", "Our DFT code, r²SCAN relaxation (10 atoms, 256 k-points, 5 steps): 15 s on 4 vCPUs (AMD EPYC).", "Our DFT code, r²SCAN relaxation (10 atoms, 675 k-points, 4 steps): 10 s on 16 vCPUs (AMD EPYC).", "Our DFT code, r²SCAN single point with band energies (10 atoms, 288 k-points, bands at 157 k-points): 9 s on 16 vCPUs (AMD EPYC).", "Our DFT code, r²SCAN single point with density of states (10 atoms, 144 k-points, 1,152-point k-mesh for the density of states): 16 s on 4 vCPUs (AMD EPYC).", "Our DFT code, r²SCAN+SOC single point with density of states (10 atoms, 144 k-points, 1,152-point k-mesh for the density of states): 18 s on 16 vCPUs (AMD EPYC).", "Together these used 27 vCPU-minutes."]}}